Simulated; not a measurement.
{"series": "H beside P on the Si site of Si₀.₇₅Ge₀.₂₅ in a stack of HfO₂/SiO₂ on Si₀.₇₅Ge₀.₂₅(001), by its depth at interface 1, the upper (001) face of Si₀.₇₅Ge₀.₂₅ under SiO₂", "what_changes": "its depth, and with it the local bonds and strain, which differ from site to site", "about": "These values are gathered from the members' own records, and the series may have further members that aren't given here. A pair of members is compared in the methods that have both. The methods disagree on it if two put it in opposite orders, each by more than any stated margin, and it's otherwise too close to tell if one is within that margin. Signs are counted likewise. A percentage is null where the mean size is within the margin. Agreement between methods doesn't show that they're right.", "quantities": [{"quantity": "the binding energy against the free atoms or radicals, in eV, with the Fermi level at mid-gap in Si₀.₇₅Ge₀.₂₅", "methods_and_checks": ["Plane-wave PAW DFT, with waves that fade out about a cutoff of 510 eV and end at 561, the one k-point (¼, ¼, ¼) and 0.01 eV of Gaussian smearing. The meta-GGA r²SCAN and the screened hybrid HSE06 each relaxed all the atoms, at a fixed lattice. The learned potential PET-MAD proposed the forms. Each defect is in its lowest held charge, and a group such as OH is whole unless a note says otherwise. A layer's band edges are calculated apart, in the same functional on a k-mesh, and lined up by the potential at its inner atoms. They are the bulk material's, and lack a thin layer's confinement, though a monolayer's are those of the lone sheet. A crystal's have r²SCAN's shift from spin–orbit coupling, which nothing else has, and a glass's lie in the tails of its bands. Against 10 measured activation energies of H₂'s reaction with dangling bonds and of the H's loss, with zero-point terms, HSE06 was 0.35 eV off on average (16% of their size). That missed our marks, but beat predicting no change between like cases. The others' mean misses were: HISS 0.36 eV (17%), r²SCAN 0.39 eV (18%). At the Si and Ge of a channel, its barriers counted from H₂ in the gas were on average 0.33 eV too low (21%), and its energies to free an H atom 0.48 eV too high (18%). Some of the measured barriers count from H₂ dissolved in the oxide, which could move that first error by 0.1 eV (6%) either way. Those are all in Si, SiGe, SiC or SiO₂, and no other material's, passivant's or step's energy was checked. r²SCAN's anharmonic X–H stretches were on average 2.6% from 12 measured ones, some of them on free surfaces. That failed our check, as it did no better between like cases than predicting no change. Against 10 measured levels of dangling bonds at Si and SiC under SiO₂, HSE06 was 0.58 eV off on average (28% of the gap). That failed our check, as it did no better between like cases than predicting no change. On Si its +1/0 levels were on average 0.31 eV too low (28%), and its 0/−1 levels 0.13 eV too high (12%). On SiC those of a C adatom over a second-layer C, which may not be the measured centre, were 2.01 eV too high (62%). Against 46 measured levels of main-group defects in bulk crystals, placed in the middle of such stacks' channels, HSE06 gave a value for 43, and was 0.13 eV off on average (7% of the gap). That missed our marks, but beat predicting no change between like cases. Against 24 measured levels of transition metals placed likewise, HSE06 was 0.18 eV off on average (13% of the gap). That passed our check. Against 9 measured levels in insulators, which are less surely assigned, HSE06 gave a value for 7, and was 0.54 eV off on average (8% of the insulator's calculated gap), mostly too low. That missed our marks, but beat predicting no change between like cases. Against 36 measured valence offsets at insulators, HSE06 was 0.73 eV off on average (36% of their size), mostly too low. That missed our marks, but beat predicting no change between like cases. HSE06's isotropic hyperfine couplings were a median of 22% from 9 measured ones. That missed our marks, but beat predicting no change between like cases. For HfO₂/SiO₂ on Si₀.₇₅Ge₀.₂₅(001), the HSE06 barrier for holes from amorphous HfO₂ into amorphous SiO₂, as a mean over its interfaces, is 0.54 eV (53%) under the median of 2 laboratories' measurements. "], "members": [{"member": "at a depth of 2.1 Å (Si95, which was bonded to two O and two Si)", "note": "At mid-gap HSE06 has the charge +1 when bare, and 0 with the passivant. Bare: In HSE06 these atoms have left their sites in the clean stack, by up to 2.0 Å: in charge +1, 0 and −1, P290 and Si84. The energies and levels of such a charge include that rearrangement. With the passivant: In r²SCAN the search found a lower electronic state for charge +2, whose energy is given without a relaxation of its own. With the passivant: In HSE06 these atoms have left their sites in the clean stack, by up to 3.6 Å: in charge +2 and +1, P290, Si84 and O99; in charge 0, P290 and Si84. The energies and levels of such a charge include that rearrangement.", "HSE06": 2.92, "HISS": 3.05, "r²SCAN": 2.99}, {"member": "at a depth of 3.1 Å (Si77, which was bonded to four Si)", "note": "At mid-gap HSE06 has the charge +1 when bare, and 0 with the passivant. In HSE06's charge +2 and 0 the passivant isn't bonded to P290, as it is in the rest. A level between the two sorts moves the passivant, which may have a barrier.", "HSE06": 1.64, "HISS": 1.54, "r²SCAN": 1.82}, {"member": "at a depth of 7.3 Å (Si52, which was bonded to two Ge and two Si)", "note": "At mid-gap HSE06 has the charge +1 when bare, and 0 with the passivant. In HSE06's charge +2 and 0 the passivant isn't bonded to P290, as it is in the rest. A level between the two sorts moves the passivant, which may have a barrier.", "HSE06": 1.14, "HISS": 0.97, "r²SCAN": 1.26}], "agreement": {"margin": 0.05, "all methods": {"on_each_member's_sign": {"agree": 3, "disagree": 0}, "on_each_pair's_order": {"agree": 3, "disagree": 0}}, "HISS against HSE06": {"on_each_member's_sign": {"agree": 3, "disagree": 0}, "on_each_pair's_order": {"agree": 3, "disagree": 0}, "mean_difference": -0.0467, "mean_absolute_difference_as_percent_of_the_mean_size": 7.0, "mean_absolute_difference_in_changes_between_members_as_percent_of_their_mean_size": 16.9}, "r²SCAN against HSE06": {"on_each_member's_sign": {"agree": 3, "disagree": 0}, "on_each_pair's_order": {"agree": 3, "disagree": 0}, "mean_difference": 0.123, "mean_absolute_difference_as_percent_of_the_mean_size": 6.5, "mean_absolute_difference_in_changes_between_members_as_percent_of_their_mean_size": 6.2}}}, {"quantity": "the energy that passivation takes up, in eV, with atoms exchanged with their elements and the Fermi level at mid-gap in Si₀.₇₅Ge₀.₂₅", "methods_and_checks": ["Plane-wave PAW DFT, with waves that fade out about a cutoff of 510 eV and end at 561, the one k-point (¼, ¼, ¼) and 0.01 eV of Gaussian smearing. The meta-GGA r²SCAN and the screened hybrid HSE06 each relaxed all the atoms, at a fixed lattice. The learned potential PET-MAD proposed the forms. Each defect is in its lowest held charge, and a group such as OH is whole unless a note says otherwise. A layer's band edges are calculated apart, in the same functional on a k-mesh, and lined up by the potential at its inner atoms. They are the bulk material's, and lack a thin layer's confinement, though a monolayer's are those of the lone sheet. A crystal's have r²SCAN's shift from spin–orbit coupling, which nothing else has, and a glass's lie in the tails of its bands. Against 10 measured activation energies of H₂'s reaction with dangling bonds and of the H's loss, with zero-point terms, HSE06 was 0.35 eV off on average (16% of their size). That missed our marks, but beat predicting no change between like cases. The others' mean misses were: HISS 0.36 eV (17%), r²SCAN 0.39 eV (18%). At the Si and Ge of a channel, its barriers counted from H₂ in the gas were on average 0.33 eV too low (21%), and its energies to free an H atom 0.48 eV too high (18%). Some of the measured barriers count from H₂ dissolved in the oxide, which could move that first error by 0.1 eV (6%) either way. Those are all in Si, SiGe, SiC or SiO₂, and no other material's, passivant's or step's energy was checked. r²SCAN's anharmonic X–H stretches were on average 2.6% from 12 measured ones, some of them on free surfaces. That failed our check, as it did no better between like cases than predicting no change. Against 10 measured levels of dangling bonds at Si and SiC under SiO₂, HSE06 was 0.58 eV off on average (28% of the gap). That failed our check, as it did no better between like cases than predicting no change. On Si its +1/0 levels were on average 0.31 eV too low (28%), and its 0/−1 levels 0.13 eV too high (12%). On SiC those of a C adatom over a second-layer C, which may not be the measured centre, were 2.01 eV too high (62%). Against 46 measured levels of main-group defects in bulk crystals, placed in the middle of such stacks' channels, HSE06 gave a value for 43, and was 0.13 eV off on average (7% of the gap). That missed our marks, but beat predicting no change between like cases. Against 24 measured levels of transition metals placed likewise, HSE06 was 0.18 eV off on average (13% of the gap). That passed our check. Against 9 measured levels in insulators, which are less surely assigned, HSE06 gave a value for 7, and was 0.54 eV off on average (8% of the insulator's calculated gap), mostly too low. That missed our marks, but beat predicting no change between like cases. Against 36 measured valence offsets at insulators, HSE06 was 0.73 eV off on average (36% of their size), mostly too low. That missed our marks, but beat predicting no change between like cases. HSE06's isotropic hyperfine couplings were a median of 22% from 9 measured ones. That missed our marks, but beat predicting no change between like cases. For HfO₂/SiO₂ on Si₀.₇₅Ge₀.₂₅(001), the HSE06 barrier for holes from amorphous HfO₂ into amorphous SiO₂, as a mean over its interfaces, is 0.54 eV (53%) under the median of 2 laboratories' measurements. "], "members": [{"member": "at a depth of 2.1 Å (Si95, which was bonded to two O and two Si)", "note": "At mid-gap HSE06 has the charge +1 when bare, and 0 with the passivant. Bare: In HSE06 these atoms have left their sites in the clean stack, by up to 2.0 Å: in charge +1, 0 and −1, P290 and Si84. The energies and levels of such a charge include that rearrangement. With the passivant: In r²SCAN the search found a lower electronic state for charge +2, whose energy is given without a relaxation of its own. With the passivant: In HSE06 these atoms have left their sites in the clean stack, by up to 3.6 Å: in charge +2 and +1, P290, Si84 and O99; in charge 0, P290 and Si84. The energies and levels of such a charge include that rearrangement.", "HSE06": -0.66, "HISS": -0.79, "r²SCAN": -0.66}, {"member": "at a depth of 3.1 Å (Si77, which was bonded to four Si)", "note": "At mid-gap HSE06 has the charge +1 when bare, and 0 with the passivant. In HSE06's charge +2 and 0 the passivant isn't bonded to P290, as it is in the rest. A level between the two sorts moves the passivant, which may have a barrier.", "HSE06": 0.62, "HISS": 0.73, "r²SCAN": 0.51}, {"member": "at a depth of 7.3 Å (Si52, which was bonded to two Ge and two Si)", "note": "At mid-gap HSE06 has the charge +1 when bare, and 0 with the passivant. In HSE06's charge +2 and 0 the passivant isn't bonded to P290, as it is in the rest. A level between the two sorts moves the passivant, which may have a barrier.", "HSE06": 1.13, "HISS": 1.29, "r²SCAN": 1.08}], "agreement": {"margin": 0.05, "all methods": {"on_each_member's_sign": {"agree": 3, "disagree": 0}, "on_each_pair's_order": {"agree": 3, "disagree": 0}}, "HISS against HSE06": {"on_each_member's_sign": {"agree": 3, "disagree": 0}, "on_each_pair's_order": {"agree": 3, "disagree": 0}, "mean_difference": 0.0467, "mean_absolute_difference_as_percent_of_the_mean_size": 16.6, "mean_absolute_difference_in_changes_between_members_as_percent_of_their_mean_size": 16.2}, "r²SCAN against HSE06": {"on_each_member's_sign": {"agree": 3, "disagree": 0}, "on_each_pair's_order": {"agree": 3, "disagree": 0}, "mean_difference": -0.0533, "mean_absolute_difference_as_percent_of_the_mean_size": 6.6, "mean_absolute_difference_in_changes_between_members_as_percent_of_their_mean_size": 6.1}}}, {"quantity": "the level +2/+1 with the passivant, in eV over the valence edge of Si₀.₇₅Ge₀.₂₅", "methods_and_checks": ["Plane-wave PAW DFT, with waves that fade out about a cutoff of 510 eV and end at 561, the one k-point (¼, ¼, ¼) and 0.01 eV of Gaussian smearing. The meta-GGA r²SCAN and the screened hybrid HSE06 each relaxed all the atoms, at a fixed lattice. The learned potential PET-MAD proposed the forms. Each defect is in its lowest held charge, and a group such as OH is whole unless a note says otherwise. A layer's band edges are calculated apart, in the same functional on a k-mesh, and lined up by the potential at its inner atoms. They are the bulk material's, and lack a thin layer's confinement, though a monolayer's are those of the lone sheet. A crystal's have r²SCAN's shift from spin–orbit coupling, which nothing else has, and a glass's lie in the tails of its bands. Against 10 measured activation energies of H₂'s reaction with dangling bonds and of the H's loss, with zero-point terms, HSE06 was 0.35 eV off on average (16% of their size). That missed our marks, but beat predicting no change between like cases. The others' mean misses were: HISS 0.36 eV (17%), r²SCAN 0.39 eV (18%). At the Si and Ge of a channel, its barriers counted from H₂ in the gas were on average 0.33 eV too low (21%), and its energies to free an H atom 0.48 eV too high (18%). Some of the measured barriers count from H₂ dissolved in the oxide, which could move that first error by 0.1 eV (6%) either way. Those are all in Si, SiGe, SiC or SiO₂, and no other material's, passivant's or step's energy was checked. r²SCAN's anharmonic X–H stretches were on average 2.6% from 12 measured ones, some of them on free surfaces. That failed our check, as it did no better between like cases than predicting no change. Against 10 measured levels of dangling bonds at Si and SiC under SiO₂, HSE06 was 0.58 eV off on average (28% of the gap). That failed our check, as it did no better between like cases than predicting no change. On Si its +1/0 levels were on average 0.31 eV too low (28%), and its 0/−1 levels 0.13 eV too high (12%). On SiC those of a C adatom over a second-layer C, which may not be the measured centre, were 2.01 eV too high (62%). Against 46 measured levels of main-group defects in bulk crystals, placed in the middle of such stacks' channels, HSE06 gave a value for 43, and was 0.13 eV off on average (7% of the gap). That missed our marks, but beat predicting no change between like cases. Against 24 measured levels of transition metals placed likewise, HSE06 was 0.18 eV off on average (13% of the gap). That passed our check. Against 9 measured levels in insulators, which are less surely assigned, HSE06 gave a value for 7, and was 0.54 eV off on average (8% of the insulator's calculated gap), mostly too low. That missed our marks, but beat predicting no change between like cases. Against 36 measured valence offsets at insulators, HSE06 was 0.73 eV off on average (36% of their size), mostly too low. That missed our marks, but beat predicting no change between like cases. HSE06's isotropic hyperfine couplings were a median of 22% from 9 measured ones. That missed our marks, but beat predicting no change between like cases. For HfO₂/SiO₂ on Si₀.₇₅Ge₀.₂₅(001), the HSE06 barrier for holes from amorphous HfO₂ into amorphous SiO₂, as a mean over its interfaces, is 0.54 eV (53%) under the median of 2 laboratories' measurements. "], "members": [{"member": "at a depth of 2.1 Å (Si95, which was bonded to two O and two Si)", "note": "In HSE06 these two charges are never the lowest together. Bare: In HSE06 these atoms have left their sites in the clean stack, by up to 2.0 Å: in charge +1, 0 and −1, P290 and Si84. The energies and levels of such a charge include that rearrangement. With the passivant: In r²SCAN the search found a lower electronic state for charge +2, whose energy is given without a relaxation of its own. With the passivant: In HSE06 these atoms have left their sites in the clean stack, by up to 3.6 Å: in charge +2 and +1, P290, Si84 and O99; in charge 0, P290 and Si84. The energies and levels of such a charge include that rearrangement.", "HSE06": -0.27, "HISS": -0.2, "TASK": -0.36, "r²SCAN": -0.2}, {"member": "at a depth of 3.1 Å (Si77, which was bonded to four Si)", "note": "In HSE06 these two charges are never the lowest together. In HSE06's charge +2 and 0 the passivant isn't bonded to P290, as it is in the rest. A level between the two sorts moves the passivant, which may have a barrier.", "HSE06": 0.15, "HISS": 0.28, "TASK": -0.07, "r²SCAN": -0.09}, {"member": "at a depth of 7.3 Å (Si52, which was bonded to two Ge and two Si)", "note": "In HSE06 these two charges are never the lowest together. In HSE06's charge +2 and 0 the passivant isn't bonded to P290, as it is in the rest. A level between the two sorts moves the passivant, which may have a barrier.", "HSE06": 0.28, "HISS": 0.42, "TASK": 0.04, "r²SCAN": 0.04}], "agreement": {"margin": 0.05, "HISS against HSE06": {"on_each_member's_sign": {"agree": 3, "disagree": 0}, "on_each_pair's_order": {"agree": 3, "disagree": 0}, "mean_difference": 0.113, "mean_absolute_difference_as_percent_of_the_mean_size": 48.6, "mean_absolute_difference_in_changes_between_members_as_percent_of_their_mean_size": 12.7}, "TASK against HSE06": {"on_each_member's_sign": {"agree": 1, "disagree": 1, "too_close_to_tell": 1}, "on_each_pair's_order": {"agree": 3, "disagree": 0}, "mean_difference": -0.183, "mean_absolute_difference_as_percent_of_the_mean_size": 78.6, "mean_absolute_difference_in_changes_between_members_as_percent_of_their_mean_size": 27.3}, "r²SCAN against HSE06": {"on_each_member's_sign": {"agree": 1, "disagree": 1, "too_close_to_tell": 1}, "on_each_pair's_order": {"agree": 3, "disagree": 0}, "mean_difference": -0.137, "mean_absolute_difference_as_percent_of_the_mean_size": 78.6, "mean_absolute_difference_in_changes_between_members_as_percent_of_their_mean_size": 56.4}}}, {"quantity": "the level +2/0 with the passivant, in eV over the valence edge of Si₀.₇₅Ge₀.₂₅", "methods_and_checks": ["Plane-wave PAW DFT, with waves that fade out about a cutoff of 510 eV and end at 561, the one k-point (¼, ¼, ¼) and 0.01 eV of Gaussian smearing. The meta-GGA r²SCAN and the screened hybrid HSE06 each relaxed all the atoms, at a fixed lattice. The learned potential PET-MAD proposed the forms. Each defect is in its lowest held charge, and a group such as OH is whole unless a note says otherwise. A layer's band edges are calculated apart, in the same functional on a k-mesh, and lined up by the potential at its inner atoms. They are the bulk material's, and lack a thin layer's confinement, though a monolayer's are those of the lone sheet. A crystal's have r²SCAN's shift from spin–orbit coupling, which nothing else has, and a glass's lie in the tails of its bands. Against 10 measured activation energies of H₂'s reaction with dangling bonds and of the H's loss, with zero-point terms, HSE06 was 0.35 eV off on average (16% of their size). That missed our marks, but beat predicting no change between like cases. The others' mean misses were: HISS 0.36 eV (17%), r²SCAN 0.39 eV (18%). At the Si and Ge of a channel, its barriers counted from H₂ in the gas were on average 0.33 eV too low (21%), and its energies to free an H atom 0.48 eV too high (18%). Some of the measured barriers count from H₂ dissolved in the oxide, which could move that first error by 0.1 eV (6%) either way. Those are all in Si, SiGe, SiC or SiO₂, and no other material's, passivant's or step's energy was checked. r²SCAN's anharmonic X–H stretches were on average 2.6% from 12 measured ones, some of them on free surfaces. That failed our check, as it did no better between like cases than predicting no change. Against 10 measured levels of dangling bonds at Si and SiC under SiO₂, HSE06 was 0.58 eV off on average (28% of the gap). That failed our check, as it did no better between like cases than predicting no change. On Si its +1/0 levels were on average 0.31 eV too low (28%), and its 0/−1 levels 0.13 eV too high (12%). On SiC those of a C adatom over a second-layer C, which may not be the measured centre, were 2.01 eV too high (62%). Against 46 measured levels of main-group defects in bulk crystals, placed in the middle of such stacks' channels, HSE06 gave a value for 43, and was 0.13 eV off on average (7% of the gap). That missed our marks, but beat predicting no change between like cases. Against 24 measured levels of transition metals placed likewise, HSE06 was 0.18 eV off on average (13% of the gap). That passed our check. Against 9 measured levels in insulators, which are less surely assigned, HSE06 gave a value for 7, and was 0.54 eV off on average (8% of the insulator's calculated gap), mostly too low. That missed our marks, but beat predicting no change between like cases. Against 36 measured valence offsets at insulators, HSE06 was 0.73 eV off on average (36% of their size), mostly too low. That missed our marks, but beat predicting no change between like cases. HSE06's isotropic hyperfine couplings were a median of 22% from 9 measured ones. That missed our marks, but beat predicting no change between like cases. For HfO₂/SiO₂ on Si₀.₇₅Ge₀.₂₅(001), the HSE06 barrier for holes from amorphous HfO₂ into amorphous SiO₂, as a mean over its interfaces, is 0.54 eV (53%) under the median of 2 laboratories' measurements. "], "members": [{"member": "at a depth of 2.1 Å (Si95, which was bonded to two O and two Si)", "note": "Bare: In HSE06 these atoms have left their sites in the clean stack, by up to 2.0 Å: in charge +1, 0 and −1, P290 and Si84. The energies and levels of such a charge include that rearrangement. With the passivant: In r²SCAN the search found a lower electronic state for charge +2, whose energy is given without a relaxation of its own. With the passivant: In HSE06 these atoms have left their sites in the clean stack, by up to 3.6 Å: in charge +2 and +1, P290, Si84 and O99; in charge 0, P290 and Si84. The energies and levels of such a charge include that rearrangement.", "HSE06": -0.53, "HISS": -0.43, "TASK": -0.89}, {"member": "at a depth of 3.1 Å (Si77, which was bonded to four Si)", "note": "In HSE06's charge +2 and 0 the passivant isn't bonded to P290, as it is in the rest. A level between the two sorts moves the passivant, which may have a barrier.", "HSE06": -0.15, "HISS": 0.01, "TASK": -0.41, "r²SCAN": -0.36}, {"member": "at a depth of 7.3 Å (Si52, which was bonded to two Ge and two Si)", "note": "In HSE06's charge +2 and 0 the passivant isn't bonded to P290, as it is in the rest. A level between the two sorts moves the passivant, which may have a barrier.", "HSE06": 0.09, "HISS": 0.29, "TASK": -0.08, "r²SCAN": -0.09}]}, {"quantity": "the level +1/0 with the passivant, in eV over the valence edge of Si₀.₇₅Ge₀.₂₅", "methods_and_checks": ["Plane-wave PAW DFT, with waves that fade out about a cutoff of 510 eV and end at 561, the one k-point (¼, ¼, ¼) and 0.01 eV of Gaussian smearing. The meta-GGA r²SCAN and the screened hybrid HSE06 each relaxed all the atoms, at a fixed lattice. The learned potential PET-MAD proposed the forms. Each defect is in its lowest held charge, and a group such as OH is whole unless a note says otherwise. A layer's band edges are calculated apart, in the same functional on a k-mesh, and lined up by the potential at its inner atoms. They are the bulk material's, and lack a thin layer's confinement, though a monolayer's are those of the lone sheet. A crystal's have r²SCAN's shift from spin–orbit coupling, which nothing else has, and a glass's lie in the tails of its bands. Against 10 measured activation energies of H₂'s reaction with dangling bonds and of the H's loss, with zero-point terms, HSE06 was 0.35 eV off on average (16% of their size). That missed our marks, but beat predicting no change between like cases. The others' mean misses were: HISS 0.36 eV (17%), r²SCAN 0.39 eV (18%). At the Si and Ge of a channel, its barriers counted from H₂ in the gas were on average 0.33 eV too low (21%), and its energies to free an H atom 0.48 eV too high (18%). Some of the measured barriers count from H₂ dissolved in the oxide, which could move that first error by 0.1 eV (6%) either way. Those are all in Si, SiGe, SiC or SiO₂, and no other material's, passivant's or step's energy was checked. r²SCAN's anharmonic X–H stretches were on average 2.6% from 12 measured ones, some of them on free surfaces. That failed our check, as it did no better between like cases than predicting no change. Against 10 measured levels of dangling bonds at Si and SiC under SiO₂, HSE06 was 0.58 eV off on average (28% of the gap). That failed our check, as it did no better between like cases than predicting no change. On Si its +1/0 levels were on average 0.31 eV too low (28%), and its 0/−1 levels 0.13 eV too high (12%). On SiC those of a C adatom over a second-layer C, which may not be the measured centre, were 2.01 eV too high (62%). Against 46 measured levels of main-group defects in bulk crystals, placed in the middle of such stacks' channels, HSE06 gave a value for 43, and was 0.13 eV off on average (7% of the gap). That missed our marks, but beat predicting no change between like cases. Against 24 measured levels of transition metals placed likewise, HSE06 was 0.18 eV off on average (13% of the gap). That passed our check. Against 9 measured levels in insulators, which are less surely assigned, HSE06 gave a value for 7, and was 0.54 eV off on average (8% of the insulator's calculated gap), mostly too low. That missed our marks, but beat predicting no change between like cases. Against 36 measured valence offsets at insulators, HSE06 was 0.73 eV off on average (36% of their size), mostly too low. That missed our marks, but beat predicting no change between like cases. HSE06's isotropic hyperfine couplings were a median of 22% from 9 measured ones. That missed our marks, but beat predicting no change between like cases. For HfO₂/SiO₂ on Si₀.₇₅Ge₀.₂₅(001), the HSE06 barrier for holes from amorphous HfO₂ into amorphous SiO₂, as a mean over its interfaces, is 0.54 eV (53%) under the median of 2 laboratories' measurements. "], "members": [{"member": "at a depth of 2.1 Å (Si95, which was bonded to two O and two Si)", "note": "In HSE06 these two charges are never the lowest together. Bare: In HSE06 these atoms have left their sites in the clean stack, by up to 2.0 Å: in charge +1, 0 and −1, P290 and Si84. The energies and levels of such a charge include that rearrangement. With the passivant: In r²SCAN the search found a lower electronic state for charge +2, whose energy is given without a relaxation of its own. With the passivant: In HSE06 these atoms have left their sites in the clean stack, by up to 3.6 Å: in charge +2 and +1, P290, Si84 and O99; in charge 0, P290 and Si84. The energies and levels of such a charge include that rearrangement.", "HSE06": -0.79, "HISS": -0.65, "TASK": -1.43, "r²SCAN": -0.93}, {"member": "at a depth of 3.1 Å (Si77, which was bonded to four Si)", "note": "In HSE06 these two charges are never the lowest together. In HSE06's charge +2 and 0 the passivant isn't bonded to P290, as it is in the rest. A level between the two sorts moves the passivant, which may have a barrier.", "HSE06": -0.44, "HISS": -0.26, "TASK": -0.75, "r²SCAN": -0.62}, {"member": "at a depth of 7.3 Å (Si52, which was bonded to two Ge and two Si)", "note": "In HSE06 these two charges are never the lowest together. In HSE06's charge +2 and 0 the passivant isn't bonded to P290, as it is in the rest. A level between the two sorts moves the passivant, which may have a barrier.", "HSE06": -0.09, "HISS": 0.15, "TASK": -0.19, "r²SCAN": -0.21}], "agreement": {"margin": 0.05, "HISS against HSE06": {"on_each_member's_sign": {"agree": 2, "disagree": 1}, "on_each_pair's_order": {"agree": 3, "disagree": 0}, "mean_difference": 0.187, "mean_absolute_difference_as_percent_of_the_mean_size": 42.4, "mean_absolute_difference_in_changes_between_members_as_percent_of_their_mean_size": 14.3}, "TASK against HSE06": {"on_each_member's_sign": {"agree": 3, "disagree": 0}, "on_each_pair's_order": {"agree": 3, "disagree": 0}, "mean_difference": -0.35, "mean_absolute_difference_as_percent_of_the_mean_size": 79.5, "mean_absolute_difference_in_changes_between_members_as_percent_of_their_mean_size": 77.1}, "r²SCAN against HSE06": {"on_each_member's_sign": {"agree": 3, "disagree": 0}, "on_each_pair's_order": {"agree": 3, "disagree": 0}, "mean_difference": -0.147, "mean_absolute_difference_as_percent_of_the_mean_size": 33.3, "mean_absolute_difference_in_changes_between_members_as_percent_of_their_mean_size": 8.6}}}]}